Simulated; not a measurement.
{"formula": "CaNiGe2", "space_group": "Cmcm", "property": "shifts of the vibrations at Γ with pressure", "method": {"name": "harmonic modes at Γ, from force constants by perturbation theory in r²SCAN, in cells with 2% less and more volume, with the shape and atoms relaxed", "program": "The DFT code, with our own scripts for the modes and their slopes", "known_error": "In our only test on a metal, Sb, the slope was nearly twice the measured one, while in 14 insulators without moments, half of 62 measured slopes, all under 10 cm⁻¹ per GPa, were met within 0.4."}, "notes": ["A Grüneisen parameter is −d ln ν/d ln V, and a slope is that times the frequency over the bulk modulus, both at zero pressure and 0 K.", "In our tests, two codes' Grüneisen parameters differed by up to 0.15 for lines above 170 cm⁻¹, and mostly by up to 0.4 for those from 90 to 150, and none under 90 was compared. For a line near 90 cm⁻¹ that pressure softens fast, they were −5.9 and −4.4.", "In our tests on 20 non-magnetic metals in r²SCAN, 1.5 times the k-points along each axis changed the highest line's Grüneisen parameter by 3% or less in 18, and by 10 and 14% in the other two.", "The k-points can move a metal's low modes far: in our tests a denser mesh raised one by half in one metal, and made a large imaginary one real in another."], "caution": "Some of these results are doubtful; see the notes after them.", "structure": {"cell": {"a": 4.211, "b": 17.066, "c": 4.054}, "sites": [["Ca", "4c", 0, 0.1083, 0.25], ["Ni", "4c", 0, 0.3211, 0.25], ["Ge", "4c", 0, 0.457, 0.25], ["Ge", "4c", 0, 0.7505, 0.25]], "relaxed_in": "r²SCAN", "starting_structure": "a calculated one from the Materials Project"}, "values": {"highest_mode_slope_cm-1_per_GPa": 6.0, "highest_mode_gruneisen_parameter": 1.8, "least_gruneisen_parameter_of_modes_from_50_cm-1": 0.7, "modes": [{"frequency_cm-1": 82, "symmetry": "B1g", "allowed_in": "Raman", "gruneisen_parameter": 0.7, "slope_cm-1_per_GPa": 0.7, "kinetic_energy_and_motion": "Ge 86%"}, {"frequency_cm-1": 93, "symmetry": "B1u", "allowed_in": "infrared", "gruneisen_parameter": 0.9, "slope_cm-1_per_GPa": 1.0, "kinetic_energy_and_motion": "Ge 79%, Ni 19%"}, {"frequency_cm-1": 93, "symmetry": "B3u", "allowed_in": "infrared", "gruneisen_parameter": 1.1, "slope_cm-1_per_GPa": 1.3, "kinetic_energy_and_motion": "Ge 77%, Ni 17%"}, {"frequency_cm-1": 101, "symmetry": "B1g", "allowed_in": "Raman", "gruneisen_parameter": 1.4, "slope_cm-1_per_GPa": 1.8, "kinetic_energy_and_motion": "Ni 52%, Ge 48%"}, {"frequency_cm-1": 123, "symmetry": "B3g", "allowed_in": "Raman", "gruneisen_parameter": 1.2, "slope_cm-1_per_GPa": 1.8, "kinetic_energy_and_motion": "Ni 52%, Ge 48%"}, {"frequency_cm-1": 151, "symmetry": "Ag", "allowed_in": "Raman", "gruneisen_parameter": 1.7, "slope_cm-1_per_GPa": 3.1, "kinetic_energy_and_motion": "Ge 95%"}, {"frequency_cm-1": 153, "symmetry": "B3g", "allowed_in": "Raman", "gruneisen_parameter": 1.9, "slope_cm-1_per_GPa": 3.5, "kinetic_energy_and_motion": "Ca 83%, Ge 16%"}, {"frequency_cm-1": 163, "symmetry": "B2u", "allowed_in": "infrared", "gruneisen_parameter": 1.7, "slope_cm-1_per_GPa": 3.3, "kinetic_energy_and_motion": "Ge 49%, Ca 44%"}, {"frequency_cm-1": 168, "symmetry": "Ag", "allowed_in": "Raman", "gruneisen_parameter": 1.7, "slope_cm-1_per_GPa": 3.4, "kinetic_energy_and_motion": "Ca 93%"}, {"frequency_cm-1": 174, "symmetry": "B1g", "allowed_in": "Raman", "gruneisen_parameter": 2.01, "slope_cm-1_per_GPa": 4.2, "kinetic_energy_and_motion": "Ca 75%, Ge 19%"}, {"frequency_cm-1": 183, "symmetry": "B1u", "allowed_in": "infrared", "gruneisen_parameter": 1.92, "slope_cm-1_per_GPa": 4.2, "kinetic_energy_and_motion": "Ca 81%, Ge 18%"}, {"frequency_cm-1": 184, "symmetry": "B2u", "allowed_in": "infrared", "gruneisen_parameter": 1.48, "slope_cm-1_per_GPa": 3.3, "kinetic_energy_and_motion": "Ge 57%, Ca 37%"}, {"frequency_cm-1": 192, "symmetry": "B3u", "allowed_in": "infrared", "gruneisen_parameter": 1.95, "slope_cm-1_per_GPa": 4.5, "kinetic_energy_and_motion": "Ca 46%, Ge 38%, Ni 16%; stretches Ni–Ge"}, {"frequency_cm-1": 195, "symmetry": "Ag", "allowed_in": "Raman", "gruneisen_parameter": 1.42, "slope_cm-1_per_GPa": 3.3, "kinetic_energy_and_motion": "Ni 63%, Ge 34%"}, {"frequency_cm-1": 196, "symmetry": "B3u", "allowed_in": "infrared", "gruneisen_parameter": 2.39, "slope_cm-1_per_GPa": 5.6, "kinetic_energy_and_motion": "Ni 43%, Ca 31%, Ge 25%; stretches Ni–Ge"}, {"frequency_cm-1": 228, "symmetry": "B1g", "allowed_in": "Raman", "gruneisen_parameter": 2.26, "slope_cm-1_per_GPa": 6.2, "kinetic_energy_and_motion": "Ge 46%, Ni 41%; stretches Ni–Ge"}, {"frequency_cm-1": 230, "symmetry": "B1u", "allowed_in": "infrared", "gruneisen_parameter": 1.14, "slope_cm-1_per_GPa": 3.2, "kinetic_energy_and_motion": "Ni 56%, Ge 44%; stretches Ni–Ge"}, {"frequency_cm-1": 232, "symmetry": "B3g", "allowed_in": "Raman", "gruneisen_parameter": 2.02, "slope_cm-1_per_GPa": 5.6, "kinetic_energy_and_motion": "Ge 86%"}, {"frequency_cm-1": 257, "symmetry": "B3g", "allowed_in": "Raman", "gruneisen_parameter": 1.38, "slope_cm-1_per_GPa": 4.2, "kinetic_energy_and_motion": "Ge 50%, Ni 45%; stretches Ni–Ge"}, {"frequency_cm-1": 259, "symmetry": "B2u", "allowed_in": "infrared", "gruneisen_parameter": 1.75, "slope_cm-1_per_GPa": 5.5, "kinetic_energy_and_motion": "Ni 63%, Ge 35%; stretches Ni–Ge"}, {"frequency_cm-1": 277, "symmetry": "Ag", "allowed_in": "Raman", "gruneisen_parameter": 1.8, "slope_cm-1_per_GPa": 6.0, "kinetic_energy_and_motion": "Ge 65%, Ni 35%; stretches Ni–Ge"}], "bulk_modulus_GPa": 83, "percent_change_of_axes_for_1_percent_of_volume": {"a": 0.49, "b": 0.19, "c": 0.33}}, "ground_state": {"method": "r²SCAN", "program": "dft", "energy_above_hull_meV_per_atom": 0, "magnetic_order": "none"}, "notes_on_the_results": {"notes": ["If it's really a metal, free electrons largely hide the infrared lines.", "A separate calculation of its harmonic spectrum, by frozen waves, found no imaginary mode at its own wavevectors.", "The remaining notes are on the crystal's structure and ground state.", "Learned potentials relaxed some other structures of this formula and put them higher, and DFT didn't calculate them, so one may still be lower."]}, "run_times": {"this_property": ["r²SCAN relaxation in a fixed cell, 8 runs (8 atoms, 576 k-points): from 13 s (3 steps) to 19 s (4 steps) on 16 vCPUs (AMD EPYC), summing to 2.0 min.", "r²SCAN DFPT Γ-point phonons with their ground state, 3 runs (8 atoms, 576 k-points): 15 to 22 min each on 16 vCPUs (AMD EPYC), summing to 53 min.", "Together these used 15 vCPU-hours."]}}